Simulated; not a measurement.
{"formula": "HfPdSb", "space_group": "Pnma", "property": "dilute substitutional solute", "of": {"solute": "Cu"}, "method": {"name": "r²SCAN supercell, relaxed in a fixed cell and corrected for its strain", "program": "dft", "known_error": "In pure non-magnetic metals, plain r²SCAN missed 22 measured heats of solution by 0.13 eV on average and up to 0.5, 32 changes of volume by 0.6 Å³ and up to 3.8, with transition metals' the worst, and 18 bindings with a vacancy by 0.07 eV and up to 0.2, and all three heats at saturation were 0.3 to 0.7 eV too high; no compound was checked."}, "notes": ["One atom of Cu took the place of one of Sb or Pd or Hf in a supercell of 48 atoms that repeats every 10.4 Å, and the atoms were relaxed in the fixed cell. Each of three unlike sites was calculated.", "The values leave out spin–orbit coupling."], "values": {"replaces": "Sb", "heat_of_solution_from_its_element_eV": -0.26, "chemical_potential_of_the_replaced_atom_for_that_heat_from_its_element_eV": -0.64, "heat_of_solution_at_saturation_eV": -0.15, "change_of_volume_Å3_per_solute_atom": -6.3}, "structure": {"cell": {"a": 6.642, "b": 4.393, "c": 7.951}, "sites": [["Hf", "4c", 0.0166, 0.25, 0.2078], ["Pd", "4c", 0.1662, 0.25, 0.5754], ["Sb", "4c", 0.2578, 0.25, 0.9]], "relaxed_in": "r²SCAN", "starting_structure": "a calculated one from the Materials Cloud three-dimensional crystals database, as copied in the data set Massive Atomic Diversity"}, "ground_state": {"method": "r²SCAN", "program": "dft", "energy_above_hull_meV_per_atom": 117, "magnetic_order": "none"}, "notes_on_the_results": {"notes": ["Its heat of solution on Sb is −0.26 eV, counted from fcc Cu (space group Fm-3m), so dissolving it gives off heat. By these energies the host lies above a mixture of other phases, and so can't grow in equilibrium. The conditions that those would set stand in for its growth, with a chemical potential, counted from the element at 0 K, of −0.64 eV for Sb. The heat would be 0.15 eV on Pd and 0.76 eV on Hf. At saturation the heat on Sb is −0.15 eV, with chemical potentials, counted from the elements at 0 K, of −0.11 eV for Cu and −0.64 eV for Sb, in equilibrium with solid HfPd₃ from the Materials Project, solid HfSb from the Materials Project, solid Hf₃Pd₄Sb₄ from OQMD and solid HfPdCu₄ from OQMD. That heat depends on how stable solid Hf₃Pd₄Sb₄ and solid HfPdCu₄ really are, for which only a predicted structure was used. With little or no cost even then, it may dissolve far beyond the dilute limit, or form a compound that isn't listed. The host lies 117 meV per atom above its competing phases of other formulas, and is taken as level with them for the chemical potentials, which is a convention: setting them by the host and some of those phases could move a heat by many times that much.", "With the Cu on Sb, relaxing moves the nearest atoms: 4 Pd by between 0.14 Å inwards and 0.02 Å outwards; 5 Hf by 0.16 to 0.36 Å inwards. The Cu ends 0.13 Å off the site, and as nearest neighbours has 4 Pd at 2.55 to 2.66 Å and 5 Hf at 2.63 to 2.89 Å. By the cell's stress and the host's bulk modulus, each atom of Cu would shrink the crystal by 6.3 Å³, or 32% of a mean atom's volume. For the fixed cell's strain, 0.01 eV has been taken off its energy there. The Cu has next to no moment.", "On Pd the Cu would change the volume by −3.1 Å³, and has 4 Sb at 2.56 to 2.76 Å and 6 Hf at 3.00 to 3.28 Å. On Hf it would change the volume by +0.8 Å³, ends 0.84 Å off the site, and has 3 Pd at 2.62 to 2.68 Å, 5 Sb at 2.80 to 3.07 Å and 1 Hf at 2.83 Å.", "No site between the atoms was calculated. Each cell was relaxed again after the Cu had been pushed 0.3 Å off its place, so that no symmetry could hold it. That gained no more than 0.02 eV. A lower form may still have been missed. Zero-point motion and the entropy of vibrations are left out."]}, "run_times": {"this_property": ["Choice of a supercell: 2 s on 16 vCPUs (AMD EPYC).", "r²SCAN single point, 10 runs: from 23 s (12 atoms, 768 k-points) to 7.8 min (48 atoms, 192 k-points) on 16 vCPUs, summing to 20 min.", "r²SCAN relaxation in a fixed cell, 9 runs (48 atoms, 16 k-points): from 38 s (5 steps) to 2.6 min (6 steps) on 16 vCPUs, summing to 11 min.", "Together these used 8.4 vCPU-hours.", "Its runs, timed or not, include those on the perfect crystal, but not any shared ones behind its elements' energies and its competing phases."]}}